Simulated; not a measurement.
{"formula": "ZnInGaTeS3", "space_group": "P1", "property": "Seebeck coefficient against doping and temperature", "of": {"carriers": "electrons"}, "method": {"name": "Boltzmann equation at a constant relaxation time, on r²SCAN's bands with spin–orbit coupling and without rVV10", "program": "The DFT code and BoltzTraP2 26.3.1", "known_error": "In our only tests with gaps over 1 eV in r²SCAN, on three oxides and TiCoSb, whose gaps reach 2.2 eV, it fell short of all 14 measured coefficients, typically by a third."}, "notes": ["BoltzTraP2 interpolated the bands from 653 k-points that symmetry leaves distinct, and misses further points near the edges by about 1 meV.", "Each mass is that of one parabolic band with as many electrons and the same conductivity or Seebeck coefficient.", "The values without an axis are for grains of all orientations side by side. In so low a symmetry the axes are the conductivity's principal ones, which are found anew at each doping and temperature.", "While one sign of carrier conducts, the coefficient depends on how the relaxation time changes with energy, and not on its length. The second set of values has scattering in proportion to the density of states, which in doped crystals missed measurements by more, nearly always falling short, and sometimes had the wrong sign.", "Doping only moves the Fermi level in the static crystal's bands, which is crude at 10²¹ per cm³. Phonon drag and polarons are left out, and whether the crystal can be so doped or so heated isn't calculated.", "The remaining notes are on the crystal's structure and ground state.", "The gap in r²SCAN+rVV10 is typically 20 to 30% too narrow, by our tests."], "caution": "Some of these results are doubtful; see the notes after them.", "structure": {"cell": {"a": 5.664, "b": 5.676, "c": 6.558, "alpha": 113.24, "beta": 113.09, "gamma": 92.3}, "sites": [["Zn", "1a", 0, 0, 0], ["In", "1a", 0.4849, 0.5231, 0.0073], ["Ga", "1a", 0.2627, 0.7867, 0.5229], ["Te", "1a", 0.8796, 0.3762, 0.3075], ["S", "1a", 0.116, 0.1196, 0.7438], ["S", "1a", 0.3606, 0.9047, 0.2647], ["S", "1a", 0.6156, 0.6595, 0.743]], "relaxed_in": "r²SCAN+rVV10", "starting_structure": "a calculated one from the Open Quantum Materials Database"}, "values": {"net_doping_per_cm3": [1e+18, 1e+19, 1e+20, 1e+21], "seebeck_coefficient_microvolt_per_K": {"300 K": [-304, -128, -47, null], "600 K": [-399, -212, -92, null], "900 K": [-470, -279, -136, null]}, "seebeck_coefficient_with_scattering_by_density_of_states_microvolt_per_K": {"300 K": [-255, -87, 5, null], "600 K": [-338, -150, -14, null], "900 K": [-390, -197, -40, null]}, "seebeck_coefficient_by_axis_microvolt_per_K": {"best conducting": {"300 K": [-303, -128, -44, null], "600 K": [-398, -210, -92, null], "900 K": [-467, -276, -141, null]}, "second": {"300 K": [-304, -128, -48, null], "600 K": [-400, -213, -91, null], "900 K": [-473, -283, -132, null]}, "third": {"300 K": [-304, -128, -49, null], "600 K": [-400, -212, -94, null], "900 K": [-471, -280, -134, null]}}, "conductivity_over_relaxation_time_1e18_per_ohm_m_s": {"300 K": [0.12, 1.2, 9.0, null], "600 K": [0.11, 1.1, 8.6, null], "900 K": [0.099, 0.97, 8.1, null]}, "conductivity_over_relaxation_time_by_axis_1e18_per_ohm_m_s": {"best conducting": {"300 K": [0.14, 1.3, 10, null], "600 K": [0.13, 1.2, 9.7, null], "900 K": [0.11, 1.1, 9.2, null]}, "second": {"300 K": [0.13, 1.2, 9.8, null], "600 K": [0.12, 1.2, 9.5, null], "900 K": [0.11, 1.1, 8.8, null]}, "third": {"300 K": [0.091, 0.88, 6.9, null], "600 K": [0.084, 0.82, 6.7, null], "900 K": [0.076, 0.74, 6.3, null]}}, "fermi_level_above_the_conduction_band_bottom_eV": {"300 K": [-0.02, 0.06, 0.28, null], "600 K": [-0.11, 0.03, 0.26, null], "900 K": [-0.22, -0.03, 0.23, null]}, "conductivity_mass_in_electron_masses": {"300 K": [0.24, 0.24, 0.31, null], "600 K": [0.26, 0.26, 0.33, null], "900 K": [0.28, 0.29, 0.35, null]}, "seebeck_mass_in_electron_masses": {"300 K": [0.23, 0.23, 0.34, null], "600 K": [0.24, 0.25, 0.35, null], "900 K": [0.28, 0.29, 0.38, null]}, "highest_power_factor_over_relaxation_time_1e10_W_per_m_K2_s": {"300 K": 2.3, "600 K": 9.1, "900 K": 20}, "doping_at_that_power_factor_per_cm3": {"300 K": 2e+20, "600 K": 4e+20, "900 K": 5e+20}, "seebeck_coefficient_at_that_power_factor_microvolt_per_K": {"300 K": -40, "600 K": -57, "900 K": -82}, "with_a_coefficient_of_at_least_100_microvolt_per_K": {"highest_power_factor_over_relaxation_time_1e10_W_per_m_K2_s": {"300 K": 1.9, "600 K": 6.8, "900 K": 18}, "doping_at_that_power_factor_per_cm3": {"300 K": 9e+18, "600 K": 7e+19, "900 K": 3e+20}, "seebeck_coefficient_at_that_power_factor_microvolt_per_K": {"300 K": -135, "600 K": -101, "900 K": -100}}, "gap_of_these_bands_eV": 1.89}, "ground_state": {"method": "r²SCAN+rVV10", "program": "dft", "energy_above_hull_meV_per_atom": 49, "magnetic_order": "none"}, "notes_on_the_results": {"notes": ["The bands have a gap of 1.89 eV, against a gap of 1.94 eV without spin–orbit coupling.", "Within 0.3 eV of their bottom, the conduction bands have minima at Γ (one valley) and at the zone-boundary point k = (0.5, 0.5, −0.5) (one valley, 0.26 eV higher). Here k is in the reciprocal axes of the conventional cell. Valleys with a barrier of under 15 meV between them count as one.", "A null Seebeck coefficient at one doping is where the Fermi level would lie over 0.5 eV beyond the gap, which wasn't calculated.", "The highest power factor is sought among the dopings of 10¹⁷ to 10²¹ per cm³ that give the coefficient the carriers' own sign, and leave the Fermi level within 0.5 eV of the gap. At 600 and 900 K it is still rising at one of those limits. At 300, 600 and 900 K its coefficient is under 100 μV/K in size, so the carriers' own conduction of heat would leave a poor thermoelectric."]}, "run_times": {"this_property": ["r²SCAN single point (7 atoms, 4×4×4 k-mesh): 15 s on 4 vCPUs (AMD EPYC).", "r²SCAN single point (7 atoms, 294 k-points): 17 s on 16 vCPUs (AMD EPYC).", "r²SCAN single point with band energies (7 atoms, 4×4×4 k-mesh, bands at 202 k-points): 14 s on 16 vCPUs (AMD EPYC).", "r²SCAN single point with band energies (7 atoms, 4×4×4 k-mesh, bands at 22 k-points): 14 s on 4 vCPUs (AMD EPYC).", "r²SCAN+SOC single point with band energies, 3 runs (7 atoms, 4×4×4 k-mesh): from 35 s (bands at 238 k-points) to 93 s (bands at 299 k-points) on 16 vCPUs (Intel Xeon), summing to 2.8 min.", "BoltzTraP2, band interpolation and Boltzmann transport (7 atoms, 12 bands, 653 irreducible k-points): 13 s on 4 vCPUs (AMD EPYC).", "BoltzTraP2, band interpolation and search for valleys (7 atoms, 12 bands, 653 irreducible k-points): 12 s on 4 vCPUs (AMD EPYC).", "Together these used 57 vCPU-minutes."]}}